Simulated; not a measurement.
{"formula": "BiSe2", "space_group": "C2/m", "property": "effective masses", "method": {"name": "r²SCAN+rVV10 without spin–orbit coupling or phonons, as the bare bands' conductivity masses, averaged over each edge's carriers at 300 K", "program": "The DFT code and BoltzTraP2 26.3.1", "known_error": "Without spin–orbit coupling, masses in compounds of Tl, Pb, Bi, Po or At can be far off, and in our tests on two lead chalcogenides were about four times the measured ones or more."}, "notes": ["A carrier's mass is the harmonic mean over directions.", "The distance to the next band is the least at one k-point, among the states within 0.1 eV of the edge.", "Spin–orbit coupling on its heavy atoms can change the masses markedly.", "Coordinates of k are in the reciprocal axes of the conventional cell.", "The remaining notes are on the crystal's structure and ground state.", "A crystal with this formula and space group has been made, but this one began from another, predicted structure, and needn't have the same arrangement of atoms.", "The ground state's two gaps alone don't show whether spin–orbit coupling has inverted the bands.", "Without spin–orbit coupling, the gap in r²SCAN+rVV10 of a compound of Pb, Bi or Po can be far wider than the real one, as it is in PbTe and Bi₂Te₃.", "With spin–orbit coupling a gap in r²SCAN+rVV10 is usually too narrow, unless the bands are inverted, so it needn't be nearer the real one than the gap without."], "caution": "Some of these results are doubtful; see the notes after them.", "structure": {"cell": {"a": 9.819, "b": 4.335, "c": 8.095, "beta": 94.78}, "sites": [["Bi", "4i", 0.1917, 0, 0.2197], ["Se", "4i", 0.1305, 0, 0.8544], ["Se", "4i", 0.3869, 0, 0.5338]], "relaxed_in": "r²SCAN+rVV10", "starting_structure": "a calculated one from the Alexandria database"}, "values": {"electron_mass_mₑ": 0.26, "electron_masses_by_direction_mₑ": {"at 8° from [10−1]": 0.13, "at 3° from [101]": 0.34, "along b": 0.74}, "electron_density_of_states_mass_mₑ": 0.51, "effective_density_of_conduction_states_at_300_K_per_cm3": 9.2e+18, "conduction_bottom_at": "near k = (0.01, 0.44, −0.5)", "distance_to_the_next_conduction_band_eV": 1.85, "hole_mass_mₑ": 0.5, "hole_masses_by_direction_mₑ": {"at 10° from the normal to the bc plane": 0.37, "along b": 0.47, "at 10° from c": 0.9}, "hole_density_of_states_mass_mₑ": 0.97, "effective_density_of_valence_states_at_300_K_per_cm3": 2.4e+19, "valence_top_at": "near k = (0.98, 0.12, −0.49)", "distance_to_the_next_valence_band_eV": 0.04}, "ground_state": {"method": "r²SCAN+rVV10", "program": "dft", "energy_above_hull_meV_per_atom": 76, "magnetic_order": "none"}, "notes_on_the_results": {"notes": ["Spin–orbit coupling may invert these bands, which would make these masses false.", "The remaining notes are on the crystal's structure and ground state.", "Another structure of this formula, one from the Materials Project in space group C2/m too but with its atoms arranged differently, lies 61 meV per atom below the crystal."]}, "run_times": {"this_property": ["r²SCAN+rVV10 single point with band energies, 2 runs (6 atoms, 144 k-points): 14 s (bands at 86 k-points) and 14 s (bands at 2 k-points) on 4 vCPUs (AMD EPYC).", "r²SCAN+rVV10 single point with band energies, 4 runs (6 atoms, 144 k-points): from 10 s to 14 s (both of those: bands at 320 k-points) on 16 vCPUs (AMD EPYC), summing to 46 s.", "BoltzTraP2, band interpolation and Boltzmann transport (6 atoms, 3 bands, 593 irreducible k-points): 7 s on 4 vCPUs (AMD EPYC).", "Together these used 15 vCPU-minutes."]}}